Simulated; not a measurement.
{"formula": "Sb8Se3S9", "space_group": "P-1", "property": "core-level binding energy in X-ray photoemission", "of": {"line": "Sb 3d5/2"}, "method": {"name": "HSE06 without the valence electrons' spin–orbit coupling, with a core electron taken out of one atom in a supercell of 80 atoms, and the valence electrons relaxed (ΔSCF)", "program": "dft", "known_error": "In our tests without moments, this calculation in HSE06 put 15 measured lines of elements past Ti too low by 0.4 to 2.8 eV, so only differences between one element's crystals should be set against measurements."}, "notes": ["The hole leaves the supercell charged. The DFT code adds 0.14 eV for its periodic images, with the electrons' permittivity of 8.4 to 14.5 that it gives in r²SCAN.", "Counted from the valence band's top, an energy tells as much of that top as of the atom's charge, and a spectrum that is counted from the Fermi level would lie higher.", "The sites of Sb are numbered as the structure lists them, and a value without a site is the mean over its atoms.", "The energies are the calculation's own, with no measured line to set their scale. In the supercell, the DFT code's search for a lower state of the electrons was off. Satellites, vibrations and surfaces are left out.", "The remaining notes are on the crystal's structure and ground state.", "The gap in r²SCAN+rVV10 is typically 20 to 30% too narrow, by our tests."], "structure": {"cell": {"a": 7.746, "b": 11.295, "c": 12.222, "alpha": 90.31, "beta": 108.35, "gamma": 90}, "sites": [["Sb", "2i", 0.0511, 0.4671, 0.3536], ["Sb", "2i", 0.113, 0.3342, 0.9701], ["Sb", "2i", 0.1396, 0.8228, 0.5312], ["Sb", "2i", 0.2049, 0.96, 0.1508], ["Sb", "2i", 0.3083, 0.0334, 0.8532], ["Sb", "2i", 0.3606, 0.168, 0.473], ["Sb", "2i", 0.3928, 0.6721, 0.0293], ["Sb", "2i", 0.4448, 0.5336, 0.6462], ["Se", "2i", 0.0186, 0.1958, 0.7832], ["Se", "2i", 0.0961, 0.8691, 0.944], ["Se", "2i", 0.2711, 0.3048, 0.2863], ["S", "2i", 0.0633, 0.0613, 0.3783], ["S", "2i", 0.1461, 0.3757, 0.5458], ["S", "2i", 0.187, 0.5591, 0.1204], ["S", "2i", 0.2284, 0.6893, 0.7044], ["S", "2i", 0.3143, 0.4431, 0.8739], ["S", "2i", 0.3492, 0.6203, 0.4515], ["S", "2i", 0.3983, 0.1231, 0.0468], ["S", "2i", 0.4345, 0.9414, 0.6212], ["S", "2i", 0.4776, 0.8063, 0.2051]], "relaxed_in": "r²SCAN+rVV10", "starting_structure": "an ordered model of a disordered alloy, made by putting other elements into a structure from the Materials Project or the Crystallography Open Database and relaxing it with the learned potential PET-OMat"}, "values": {"binding_energy_from_the_valence_band_top_eV": 525.81, "binding_energy_from_the_valence_band_top_by_site_eV": {"Sb1": 525.8, "Sb2": 525.8, "Sb3": 525.88, "Sb4": 525.72, "Sb5": 525.75, "Sb6": 525.84, "Sb7": 525.86, "Sb8": 525.8}, "counted_from": "the valence band's top"}, "ground_state": {"method": "r²SCAN+rVV10", "program": "dft", "energy_above_hull_meV_per_atom": 4, "magnetic_order": "none"}, "notes_on_the_results": {"notes": ["The same calculation in plain r²SCAN gives a mean of 528.50 eV. Part of that difference is the core's own, and alike in all of the element's crystals."]}, "run_times": {"this_property": ["HSE06 single point (40 atoms, 16 k-points): 3.4 min on 16 vCPUs (AMD EPYC).", "r²SCAN DFPT permittivity and Born charges with their ground state (40 atoms, 24 k-points, further k-points of its own for the field's response): 9.4 min on 16 vCPUs (AMD EPYC).", "pydefect, image-charge correction: 2 s on 4 vCPUs (AMD EPYC).", "HSE06 ΔSCF core-level binding energy from a ground state and a spin-polarised core-hole run, 8 runs (80 atoms, 8 k-points): 1.8 to 3.9 h each on 32 vCPUs, summing to 25 h.", "r²SCAN+rVV10 single point (40 atoms, 16 k-points): 18 s on 16 vCPUs (AMD EPYC).", "r²SCAN single point (40 atoms, 16 k-points): 23 s on 16 vCPUs (AMD EPYC).", "r²SCAN ΔSCF core-level binding energy from a ground state and a spin-polarised core-hole run, 8 runs (80 atoms, 8 k-points): 6.6 to 8.6 min each on 16 vCPUs (AMD EPYC), summing to 58 min.", "Together these used 825 vCPU-hours."]}}